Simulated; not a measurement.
{"step": "Zn(Me-amd)* → Zn* + Me-amd*", "abbreviations": {"Me-amd": "N,N'-dimethylacetamidinate, C4H9N2"}, "face": "Ir(111)", "about": "Part of a network of reactions for the thermal atomic layer deposition of Ir on itself. The slab was cut from the crystal at rev-vdW-DF2's lattice (a = 3.859 Å), and is 11.1 Å thick, with its lowest 67% of atoms held. In rev-vdW-DF2's tests of this slab with Cl, CO and an adatom, a finer k-mesh than the energies' moved an energy of adsorption by up to 0.02 eV (1.0%), a wider cell (where the site was the same) by 0.05 eV (2.3%), and more held layers by 0.06 eV (2.9%), where the percentages are of those energies' mean size.", "method": "Plane-wave PAW DFT in our DFT code. rev-vdW-DF2 made the structures and vibrations, from starts that learned potentials proposed, and r²SCAN+rVV10, optB88-vdW and RPBE are single points on those structures. optB88-vdW is close kin to rev-vdW-DF2, so their agreement shows little, and RPBE has no dispersion, so it binds large fragments too weakly. A star marks what is adsorbed. Each fragment is alone in its cell on a clean face, where a film that grows is crowded and rough. Energies are electronic, with no zero-point energy unless they say so. The slab is Ir96, with its lowest 64 atoms held, in a cell of 1.03 nm² by 30 Å, with a dipole correction. Its k-mesh is 2×2 shifted for structures and 3×3 shifted for energies, which are extrapolated from a Gaussian smearing of 0.2 eV. Each energy had a search for lower electronic states. rev-vdW-DF2's also tested for a magnet, and the other methods have spin only where it found one. Wavenumbers are with the slab held still, so by the reduced mass the stretch of a bond to one of its atoms is too low, by up to about half where that atom is much the lighter. Reactants and products are each at their lowest found, and apart, from runs that aren't among those timed here. Atoms count as bonded within 1.22 times the sum of their covalent radii plus 0.1 Å, and hollows of different stacking aren't told apart.", "search": "The learned potential PET-MAD began 32 scans, and refined the lowest, which it also tried at 24 other places. Another learned potential climbed from 32 copies of the lowest tops. DFT tried 1 of the lowest paths, and a lower one may exist. Moves between sites and conformers are taken to be faster than the step. One calculator jumped between all these structures, which is the likely cause of any warning on its trajectory's energy.", "known_errors": ["Against 15 barriers of small molecules on Ru, Rh, Ir and NiAl, derived from measurements (three are those of functionals that match molecular beams, one of them RPBE), the mean absolute error was 0.41 eV (46% of the mean size) in rev-vdW-DF2, 0.50 (55%) in r²SCAN+rVV10, 0.35 (39%) in optB88-vdW and 0.16 (18%) in RPBE. On average rev-vdW-DF2 put the 7 from the gas 0.56 eV (77%) too low, the 5 splittings on the surface 0.29 eV (31%) too low and the 3 recombinations 0.28 eV (22%) too high. In rev-vdW-DF2, 29 differences between them of over 0.2 eV (0.87 on average) were 58% off, and 86% had the right sign. So rev-vdW-DF2 missed our pass mark (0.2 eV and 25%, with differences under 50% off and 85% right in sign). RPBE met it. Trends between faces are barely tested. No measured case had a halogen, a precursor or a large ligand, or was on Mo or a silicide.", "In all 26 whole reactions that were checked against tabulated enthalpies (of metal halides, carbonyls and RuO₄), all four methods put the way from the gaseous precursor to the film too far uphill, by a mean 1.6 to 1.9 eV a molecule (47% to 57% of the mean size). Their spread doesn't show this error, and how it's shared among the steps is unknown.", "A random 162 steps were searched again on PET-MAD alone, about three times as hard and from another seed. In rev-vdW-DF2 its top was over 0.1 eV lower (about 14% of a typical barrier) in 24, and that much higher in 11. Only 10 of the lower ones were converged saddles that lead to the products, and those were at most 0.5 eV lower.", "As a test of the program alone, VASP made r²SCAN+rVV10 single points on the same structures for 1099 steps of smaller fragments without spin. Its barriers differed from our DFT code's by a mean 0.004 eV (0.6% of their mean size), and by at most 0.03."], "outcome": "In DFT a rough band between a minimum of the reactants and one of the products showed no saddle above both, so the top is the highest minimum on it.", "top_above_the_reactants_eV": {"rev-vdW-DF2": 0.0, "r²SCAN+rVV10": -0.01, "optB88-vdW": 0.0, "RPBE": 0.0, "range": "0.01 eV, of values near zero (0.01 eV without RPBE)"}, "reaction_energy_eV": {"rev-vdW-DF2": -0.34, "r²SCAN+rVV10": -0.29, "optB88-vdW": -0.33, "RPBE": -0.46, "range": "0.17 eV, 48% of their mean size (0.05 eV without RPBE)", "signs": "agree"}, "rates": {"about": "By transition-state theory, at kT/h over the highest in free energy of the top and the two sides, with no tunnelling, diffusion or count of equivalent paths. Where two fragments meet, a constant is per site, and is to be multiplied by both coverages. The adsorbate's atoms vibrate harmonically on a rigid slab, with imaginary modes and those under 50 cm⁻¹ raised to that, which understates the entropy of what is loosely bound.", "°C": [200, 300, 400], "forward": {"rev-vdW-DF2_zero_point_change_to_the_top_eV": 0.0, "rev-vdW-DF2_prefactor_over_the_top_at_300_°C_per_s": "1.2e+13", "log10_rate_constant_per_s": {"rev-vdW-DF2": [13.0, 13.1, 13.1], "r²SCAN+rVV10": [13.0, 13.1, 13.1], "optB88-vdW": [13.0, 13.1, 13.1], "RPBE": [13.0, 13.1, 13.1], "range": [0.0, 0.0, 0.0], "range_without_RPBE": [0.0, 0.0, 0.0]}}, "backward": {"rev-vdW-DF2_zero_point_change_to_the_top_eV": 0.0, "rev-vdW-DF2_prefactor_over_the_top_at_300_°C_per_s": "5.6e+12", "log10_rate_constant_per_s": {"rev-vdW-DF2": [9.0, 9.7, 10.2], "r²SCAN+rVV10": [9.6, 10.2, 10.6], "optB88-vdW": [9.1, 9.8, 10.3], "RPBE": [7.7, 8.6, 9.3], "range": [1.9, 1.6, 1.3], "range_without_RPBE": [0.6, 0.5, 0.4]}}}, "in_rev-vdW-DF2": {"apart": {"Zn(Me-amd)*": "Zn to 3 Ir; N to 1 Ir (×2)", "Zn*": "Zn to 3 Ir", "Me-amd*": "N to 1 Ir (×2)"}, "along_the_path": {"before": {"eV_against_the_top_on_the_structures_mesh": 0.0, "parting_Zn1–N6_Å": 2.23, "bonded": "Zn to 3 Ir; N to 1 Ir (×2)"}, "top": {"eV_against_the_top_on_the_structures_mesh": 0.0, "parting_Zn1–N6_Å": 2.23, "bonded": "Zn to 3 Ir; N to 1 Ir (×2)"}, "after": {"eV_against_the_top_on_the_structures_mesh": -0.16, "parting_Zn1–N6_Å": 3.36, "bonded": "Zn to 3 Ir; N to 1 Ir (×2)"}}, "at_the_top": {"bonds_to_the_slab_Å": {"Zn1–Ir(s)": [2.5, 2.5, 2.89], "N6–Ir(s)": [2.15], "N12–Ir(s)": [2.08]}, "own_bonds_Å": {"Zn1–N6": 2.23, "C2–N6": 1.48, "N6–C7": 1.38, "C7–C8": 1.51, "C7–N12": 1.32, "N12–C13": 1.47}, "bader_charge_e": 0.21, "bader_charges_e": {"Zn1": 0.49, "C2": 0.3, "N6": -1.05, "C7": 0.97, "C8": 0.02, "N12": -1.06, "C13": 0.31}, "work_function_eV": {"clean": 5.75, "with_it": 3.88}, "d_band_centre_of_the_bonded_atoms_when_clean_eV": -2.13, "largest_move_of_a_slab_atom_Å": 0.11, "wavenumbers_cm-1": "44 63 93 110 119 130 155 192 209 241 252 268 288 338 395 462 518 537 617 805 952 999 1013 1074 1081 1099 1117 1128 1301 1354 1370 1392 1402 1417 1418 1429 1440 1462 1506 2887 2908 2950 2960 2970 2988 2994 3019 3082", "structure_Å": "Zn1 0.00 0.00 2.04; C2 2.85 -0.48 2.96; H3 3.85 -0.92 2.83; H4 2.87 0.53 2.51; H5 2.62 -0.38 4.03; N6 1.82 -1.27 2.25; C7 1.46 -2.47 2.81; C8 1.96 -2.78 4.20; H9 1.81 -3.84 4.45; H10 3.04 -2.58 4.25; H11 1.47 -2.17 4.97; N12 0.67 -3.32 2.17; C13 0.06 -4.41 2.94; H14 -0.85 -4.73 2.41; H15 0.74 -5.28 2.99; H16 -0.23 -4.09 3.95; Ir(s) -0.98 -1.07 0.01; Ir(s) 1.87 -1.06 0.11; Ir(s) 0.48 1.39 0.02; Ir(s) 0.47 -3.41 0.11"}}, "run_times": ["a search for a fragment's poses with the learned potential PET-MAD (112 atoms): 862 s on 16 vCPUs (AMD EPYC).", "a search for a step's saddles with the learned potential PET-MAD (112 atoms): 1,279 s on 16 vCPUs (AMD EPYC).", "rev-vdW-DF2 search for a saddle and its ends in our DFT code, with the learned potential PET-MAD choosing the steps (112 atoms): 732 s on 16 vCPUs (AMD EPYC).", "rev-vdW-DF2 relaxation of a slab in our DFT code (96 atoms): 58 s on 16 vCPUs (AMD EPYC).", "rev-vdW-DF2 single point on a slab in our DFT code, with a search for lower electronic states, 3 runs (96 to 112 atoms): 37 to 607 s each on 16 vCPUs (AMD EPYC).", "r²SCAN+rVV10 single point on a slab in our DFT code, with a search for lower electronic states, 2 runs (96 to 112 atoms): 275 to 276 s each on 16 vCPUs (AMD EPYC).", "optB88-vdW single point on a slab in our DFT code, with a search for lower electronic states, 2 runs (96 to 112 atoms): 70 to 85 s each on 16 vCPUs (AMD EPYC).", "RPBE single point on a slab in our DFT code, with a search for lower electronic states, 2 runs (96 to 112 atoms): 52 to 235 s each on 16 vCPUs (AMD EPYC, Intel Xeon).", "searches for saddles and their ends with a learned potential, and not DFT (112 atoms): 28 s on one shared H100.", "rev-vdW-DF2 force constants of an adsorbate by finite differences in our DFT code, 3 runs (112 atoms): 923 to 1,519 s each on 16 vCPUs (AMD EPYC)."]}